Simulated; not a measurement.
{"material": "amorphous Ge₁₇Te₆₃Se₂₀", "nominal_atomic_percent": {"Ge": 17.0, "Se": 20.0, "Te": 63.0}, "how_its_cells_were_made": "A learned potential (a NEP) cooled 6 melts of about 100 atoms (starting temperature 1200 K) at 0.7 K/ps, under 0.3 GPa, and another, PET-MAD, annealed them. VASP, in r²SCAN+rVV10 without spin, then relaxed each glass's atoms and volume at 0 K. The melts were cooled under a load, which was chosen to bring six trial glasses near their measured densities. So fast a quench leaves more disorder than a real glass has, and the composition may really crystallise or unmix.", "cell": "Number 5 of 6. One cell's values scatter about the glass's.", "atoms_in_the_cell": {"Ge": 17, "Se": 20, "Te": 63}, "structure": {"method": "A learned potential's quench, last relaxed in r²SCAN+rVV10 by our DFT code.", "cubic_cell_side_angstrom": 15.08, "positions_angstrom": {"Ge": [[8.04, 8.44, 6.04], [5.3, 5.03, 3.61], [2.17, 3.22, 13.73], [12.35, 14.97, 4.32], [4.04, 14.91, 11.47], [1.87, 5.46, 8.89], [11.06, 4.48, 10.92], [14.68, 15.0, 2.25], [8.29, 10.8, 3.05], [3.74, 10.99, 10.91], [2.66, 6.55, 11.98], [12.59, 4.82, 8.24], [5.16, 7.82, 9.0], [3.78, 5.72, 0.31], [8.26, 11.01, 9.08], [11.52, 9.57, 1.7], [1.35, 8.27, 10.69]], "Se": [[5.1, 9.1, 11.13], [13.0, 14.44, 6.57], [9.99, 0.0, 4.06], [14.56, 0.35, 15.03], [0.97, 3.03, 0.72], [9.38, 2.78, 11.06], [13.06, 13.32, 2.75], [11.74, 2.34, 0.11], [5.57, 6.41, 1.68], [13.74, 1.69, 3.55], [13.15, 3.58, 10.22], [10.64, 10.97, 3.44], [1.83, 14.39, 2.96], [3.55, 7.58, 13.94], [0.98, 4.94, 12.55], [7.53, 8.61, 3.67], [10.66, 5.92, 9.07], [4.42, 3.8, 14.14], [7.55, 13.09, 9.99], [1.53, 10.4, 11.73]], "Te": [[7.97, 11.38, 0.43], [10.48, 8.81, 6.89], [14.83, 11.09, 8.84], [2.35, 7.75, 4.12], [5.61, 0.9, 3.54], [4.55, 12.67, 12.74], [7.01, 5.98, 12.24], [4.25, 5.3, 10.35], [13.39, 7.37, 4.62], [7.78, 3.01, 0.48], [8.92, 9.66, 11.22], [2.79, 14.54, 9.19], [14.44, 8.1, 15.05], [10.24, 1.17, 9.27], [9.62, 2.37, 6.88], [12.8, 11.97, 10.54], [2.36, 10.73, 1.05], [1.68, 5.3, 1.83], [13.09, 4.33, 14.27], [14.1, 9.82, 2.05], [5.81, 2.43, 9.11], [2.09, 0.7, 13.03], [0.41, 14.34, 6.15], [10.27, 11.46, 7.46], [8.77, 12.58, 12.18], [10.59, 7.08, 1.88], [0.52, 5.66, 5.16], [6.8, 0.42, 7.49], [14.46, 12.91, 14.33], [13.0, 5.87, 2.32], [6.2, 9.51, 14.63], [7.2, 12.76, 4.41], [8.12, 7.48, 14.18], [11.82, 13.5, 13.34], [4.53, 0.05, 5.95], [6.42, 10.08, 7.4], [1.19, 1.88, 10.06], [13.57, 10.04, 13.09], [2.82, 13.4, 0.79], [4.49, 11.92, 4.58], [13.76, 10.59, 6.35], [3.83, 2.93, 3.08], [0.73, 11.76, 4.95], [4.55, 6.72, 5.56], [14.37, 6.73, 7.91], [12.02, 3.55, 6.04], [4.4, 9.79, 2.78], [7.66, 5.86, 6.65], [10.19, 14.55, 1.43], [10.97, 10.33, 14.27], [11.13, 5.87, 13.13], [13.88, 7.64, 10.58], [6.22, 1.29, 11.53], [12.56, 0.7, 11.95], [7.91, 7.22, 9.87], [7.77, 4.51, 4.24], [14.36, 14.43, 10.31], [3.94, 11.94, 8.55], [7.72, 0.15, 0.57], [2.32, 8.19, 8.26], [10.12, 3.37, 1.77], [2.72, 4.1, 6.71], [0.52, 2.43, 7.41]]}}, "density": {"method": "The volume that VASP's r²SCAN+rVV10 gave after the learned potential's quench.", "known_error": "It was about 4% under the measured density in 32 chalcogenide glasses and films.", "g_per_cm3": 5.26}, "thermal_conductivity": {"method": "Calculated by the harmonic theory of Allen and Feldman, in r²SCAN+rVV10 without spin, by our plane-wave PAW DFT code. That relaxed the cell's atoms again at its volume, to 0.003 eV/Å, and found its force constants by perturbation theory, at 300 eV and Γ. They were interpolated to 4×4×4 wavevectors. The long-ranged forces of the Born charges are left out in this cell, where the filled and empty levels at that k-point, which may be a defect's, lie within 0.5 eV, and the levels there are smeared by 0.05 eV. A mode's diffusivity sums its couplings to the others by the heat flux, and we gave that sum's delta function a Gaussian's standard deviation of 0.28 meV, which is four spacings of the lower half of the modes. The modes have Bose–Einstein statistics, and the structure is frozen at every temperature. Anharmonicity, the long free paths of sound waves, any electrons' heat and a film's interfaces are left out.", "known_error": "It usually reads low, and it failed its check on changes. For about 35 chalcogenide glasses and films at room temperature, it gave a median of about 0.75 of the measured value, and 0.6 to 1.15 for eight in ten. Most bulk selenides read about 0.7, as did Ge₂Sb₂Te₅, the best-measured film, while one laboratory's films and two Te-rich glasses mostly read high. It followed the changes among bulk Ge–Ga–Se glasses, but among like tellurides it did worse than assuming none. Other temperatures are unchecked, and many such glasses soften or crystallise below 600 K.", "at_300_k_w_per_m_k": 0.118, "along_x_y_and_z_at_300_k_w_per_m_k": [0.11, 0.116, 0.127], "by_temperature_w_per_m_k": {"100 K": 0.112, "150 K": 0.115, "200 K": 0.117, "250 K": 0.117, "300 K": 0.118, "400 K": 0.118, "500 K": 0.118, "600 K": 0.118}}, "run_times": ["r²SCAN+rVV10 relaxation, perturbation theory and Allen–Feldman sums in our DFT code (100 atoms): 2,969 s on 16 vCPUs (AMD EPYC)."]}